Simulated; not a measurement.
{"material": "amorphous MgSiO₃ on monolayer WSe₂", "family": "amorphous insulators on monolayer channels", "design": {"channel": "WSe2", "host": "Mg", "guest": "Si", "share": 0.5, "nitrogen": 0}, "what": "one periodic stack of amorphous MgSiO₃ and monolayer WSe₂, with two interfaces", "formula": "Mg29W12H8O91Se24Si29", "method": "A stack is periodic, with one perfect trigonal prismatic sheet of 12 formula units between the two faces of a film of the insulator. The film was melted and quenched alone by the learned potential PET-MAD, with every mass set to 25 u, and four hydrogens on each face, which extra anions balance (two H₂O in an oxide). Restraints kept it within 21 Å, the anions apart, and each hydrogen on an anion near its face. That potential, with D3's dispersion, laid the sheet on the film and set the stack's height. Then r²SCAN+rVV10 relaxed its atoms for up to about eight steps at Γ, and r²SCAN at one other k-point lined up the sheet and the film's middle by the potentials at their atoms. The insulator's edges are medians over 6 cells of the glass alone, which PET-MAD quenched and r²SCAN relaxed. They are from PBE0 with 1/ε∞ of exact exchange, in one snapshot of PET-MAD's zero-point and 300 K vibrations. The sheet is cut from the 2H crystal, as r²SCAN+rVV10 relaxes that. Its edges are the free sheet's in HSE06, each moved as spin–orbit coupling moves r²SCAN's. The code is our DFT code, but for the crystal, the spin–orbit shifts and the glass's ε∞, which are VASP's.", "check_against_measurements": {"summary": "This method failed its check, against 20 barriers for holes by photoemission on MoS₂ and WS₂ of one or more layers. A change of insulator was 1.31 eV off (root mean square), where 0.5 was allowed and predicting no change gives 1.28. The values were 1.0 eV off, and the worst, one each of TiO₂ and ZnO, 2.5 eV. Three changes of channel on silica were 0.95 eV off, against 0.57. Six conduction edges by internal photoemission were from 0.4 eV too low to 1.4 eV too high. These figures are from before hydrogen was tethered to the anions in the melt. The channel's gap, which the barrier for electrons subtracts, is unchecked, as are the density, the permittivity and the bonds.", "properties": {}}, "caveats": ["The barriers rest on the dipoles of the film's faces, which the potential and the assumed amount of hydrogen set, and the standard errors leave that out. The potential feels no long-range field, and nothing keeps a film unpolarised. So a stack's barriers are for the film's middle, between faces whose own can differ by 2 eV. An insulator that is grown on a sheet may meet it quite differently, and its screening of the sheet's gap isn't included.", "A stack has a gap if r²SCAN gives it over 0.3 eV at its one k-point. The others are averaged in, and the mean is unsound if they are the majority.", "By our own rule, a cell is partly crystallised if its cations' strongest Bragg peak is over half a perfect crystal's. Glassy ones have 0.15 to 0.4 of it, and some lie between.", "The hybrid's gaps of these glasses can miss those of real films by about 2 eV either way. Silica's is 9.9 eV against a measured 8.9 (Afanas'ev and Stesmans, 2000).", "The quick quench leaves defects in some films, such as molecules of water, or silicon with under four anions."], "against_photoemission": "This very pair wasn't compared. In the check's SiO₂ on multilayer WSe₂, the insulator's conduction edge over the channel's valence edge is 0.41 eV below one group's measured value. This design may miss by another amount.", "this_stack": {"electron_barrier_ev": 2.245, "hole_barrier_ev": 3.852, "r2scan_gap_at_one_k_point_ev": 2.301}, "mean_of_all_stacks": {"electron_barrier_ev": 2.316, "hole_barrier_ev": 3.781, "percent_with_a_gap": 100.0}, "partly_crystallised": false, "strongest_bragg_peak_of_the_cations": 0.166, "closest_pair_across_without_hydrogen": {"atoms": "Se–O", "angstrom": 3.07}, "hydrogens_on_no_anion": 0, "oxygens_with_two_or_more_hydrogens": 1, "silicons_with_under_four_anions": 0, "quench_ps": 14.1, "structure_from_learned_potential": {"lattice_angstrom": [[11.424, 0.0, 0.0], [-5.712, 9.894, 0.0], [0.0, 0.0, 26.983]], "sites_fractional": [["W", 0.1686, 0.6756, 0.0642], ["Se", 0.8345, 0.3395, 0.0027], ["Se", 0.8349, 0.3389, 0.1258], ["W", 0.3346, 0.0057, 0.0645], ["Se", 0.0008, 0.673, 0.0028], ["Se", 0.0012, 0.6726, 0.1263], ["W", 0.1673, 0.1719, 0.0647], ["Se", 0.8348, 0.8387, 0.0025], ["Se", 0.8346, 0.8397, 0.1262], ["W", 0.3374, 0.507, 0.0646], ["Se", 0.0017, 0.1725, 0.0025], ["Se", 1.0, 0.1717, 0.1254], ["W", 0.5017, 0.8397, 0.0643], ["Se", 0.1701, 0.5075, 0.0036], ["Se", 0.1692, 0.5083, 0.1243], ["W", 0.5014, 0.3394, 0.0648], ["Se", 0.1678, 0.0058, 0.003], ["Se", 0.1679, 0.0057, 0.1264], ["W", 0.6684, 0.6729, 0.0645], ["Se", 0.3343, 0.3388, 0.0037], ["Se", 0.3342, 0.3393, 0.1264], ["W", 0.8341, 0.0052, 0.064], ["Se", 0.5024, 0.6729, 0.0026], ["Se", 0.5025, 0.6737, 0.1263], ["W", 0.6679, 0.1723, 0.0642], ["Se", 0.3352, 0.8403, 0.0024], ["Se", 0.3356, 0.8402, 0.1263], ["W", 0.8348, 0.5061, 0.0645], ["Se", 0.5009, 0.1728, 0.0029], ["Se", 0.5018, 0.1725, 0.1262], ["W", 0.0011, 0.8391, 0.0646], ["Se", 0.6677, 0.5056, 0.0029], ["Se", 0.6684, 0.5061, 0.1263], ["W", 0.0005, 0.3384, 0.0641], ["Se", 0.668, 0.0059, 0.0023], ["Se", 0.6684, 0.0063, 0.1259], ["Mg", 0.3258, 0.4225, 0.6081], ["O", 0.3441, 0.1091, 0.802], ["O", 0.6925, 0.1979, 0.4817], ["O", 0.0024, 0.6507, 0.5317], ["O", 0.7474, 0.444, 0.5216], ["O", 0.485, 0.7745, 0.5995], ["Mg", 0.078, 0.9187, 0.4593], ["Si", 0.3138, 0.2208, 0.7772], ["Mg", 0.6025, 0.0248, 0.5195], ["Si", 0.1318, 0.5704, 0.3397], ["O", 0.8695, 0.236, 0.6408], ["Mg", 0.1271, 0.8413, 0.3422], ["O", 0.1072, 0.0053, 0.6667], ["O", 0.7525, 0.0631, 0.5668], ["O", 0.1066, 0.3677, 0.4721], ["O", 0.7487, 0.5035, 0.7647], ["O", 0.191, 0.474, 0.587], ["Mg", 0.514, 0.833, 0.669], ["O", 0.9276, 0.4048, 0.5616], ["Si", 0.4267, 0.995, 0.4029], ["O", 0.3515, 0.4048, 0.4466], ["O", 0.2361, 0.3854, 0.6777], ["O", 0.1582, 0.976, 0.293], ["O", 0.1659, 0.201, 0.7904], ["O", 0.6788, 0.9676, 0.2575], ["Si", 0.574, 0.2252, 0.327], ["O", 0.5491, 0.8206, 0.5008], ["O", 0.6343, 0.163, 0.2881], ["O", 0.0286, 0.1302, 0.5726], ["O", 0.0721, 0.6208, 0.7879], ["Si", 0.7251, 0.0886, 0.296], ["O", 0.5766, 0.315, 0.7044], ["Si", 0.9716, 0.3586, 0.2622], ["O", 0.8853, 0.7835, 0.4669], ["O", 0.5429, 0.4628, 0.3751], ["O", 0.9041, 0.8335, 0.7257], ["O", 0.7019, 0.3833, 0.3398], ["Mg", 0.0095, 0.2323, 0.3464], ["O", 0.4648, 0.7779, 0.8036], ["O", 0.0238, 0.396, 0.8986], ["O", 0.7434, 0.8151, 0.4029], ["O", 0.3781, 0.4889, 0.3], ["O", 0.634, 0.2624, 0.6064], ["O", 0.4025, 0.9369, 0.7526], ["O", 0.5981, 0.0367, 0.6461], ["Si", 0.0537, 0.8797, 0.7046], ["O", 0.0834, 0.4746, 0.7097], ["Mg", 0.9304, 0.2911, 0.7104], ["Mg", 0.4572, 0.4157, 0.5102], ["Mg", 0.8498, 0.9565, 0.5793], ["Mg", 0.8157, 0.3797, 0.6188], ["Mg", 0.7357, 0.1837, 0.4107], ["Mg", 0.8544, 0.5398, 0.2952], ["Si", 0.0033, 0.1497, 0.7842], ["O", 0.7746, 0.2876, 0.7423], ["O", 0.4487, 0.5715, 0.5456], ["O", 0.8102, 0.6208, 0.3827], ["O", 0.0471, 0.6456, 0.3266], ["O", 0.4021, 0.0968, 0.6507], ["Mg", 0.9332, 0.8379, 0.7985], ["O", 0.2413, 0.6093, 0.8453], ["O", 0.3923, 0.343, 0.8909], ["Si", 0.5355, 0.9241, 0.7757], ["O", 0.8925, 0.434, 0.2503], ["O", 0.4323, 0.3666, 0.793], ["Mg", 0.3922, 0.7925, 0.4603], ["Si", 0.4826, 0.4426, 0.8458], ["O", 0.9106, 0.9957, 0.8008], ["Mg", 0.2517, 0.1259, 0.3398], ["O", 0.8818, 0.6783, 0.8365], ["O", 0.1322, 0.5388, 0.3985], ["O", 0.1304, 0.1008, 0.4842], ["O", 0.3184, 0.2076, 0.7169], ["O", 0.55, 0.7575, 0.3079], ["Mg", 0.208, 0.9393, 0.6213], ["O", 0.3047, 0.5313, 0.7625], ["Mg", 0.6173, 0.8556, 0.3694], ["Si", 0.7323, 0.395, 0.7222], ["Mg", 0.1727, 0.2514, 0.4388], ["O", 0.0112, 0.8694, 0.3868], ["Mg", 0.8145, 0.9469, 0.72], ["O", 0.0687, 0.6555, 0.8857], ["O", 0.2167, 0.7884, 0.5863], ["O", 0.225, 0.0623, 0.5664], ["O", 0.2463, 0.6715, 0.5057], ["Mg", 0.1482, 0.1886, 0.6845], ["O", 0.9418, 0.4681, 0.4641], ["O", 0.1414, 0.9147, 0.7591], ["O", 0.0635, 0.3411, 0.2206], ["O", 0.6195, 0.9049, 0.7303], ["Si", 0.6464, 0.311, 0.4883], ["Si", 0.4773, 0.5213, 0.4176], ["O", 0.1957, 0.8744, 0.4951], ["O", 0.4215, 0.3375, 0.6323], ["O", 0.6197, 0.045, 0.8121], ["O", 0.2717, 0.3124, 0.5427], ["O", 0.4469, 0.2398, 0.3114], ["Mg", 0.7086, 0.7627, 0.4797], ["O", 0.5524, 0.1424, 0.3797], ["O", 0.7291, 0.0546, 0.3543], ["Mg", 0.278, 0.6633, 0.6076], ["Si", 0.4124, 0.628, 0.3246], ["O", 0.9795, 0.1472, 0.723], ["O", 0.6785, 0.3767, 0.432], ["Mg", 0.3565, 0.0589, 0.516], ["O", 0.885, 0.2018, 0.2844], ["Si", 0.7525, 0.0809, 0.6264], ["Si", 0.5464, 0.7361, 0.5529], ["O", 0.2905, 0.984, 0.3804], ["O", 0.5901, 0.5771, 0.4604], ["O", 0.6975, 0.5593, 0.2759], ["Si", 0.0283, 0.4146, 0.4349], ["O", 0.4416, 0.9971, 0.4629], ["O", 0.4482, 0.5639, 0.8449], ["Si", 0.3683, 0.6205, 0.8121], ["Si", 0.2411, 0.5133, 0.7059], ["O", 0.8439, 0.4805, 0.6799], ["Mg", 0.5102, 0.4379, 0.2998], ["Si", 0.7792, 0.5209, 0.8246], ["Si", 0.5258, 0.1103, 0.614], ["Si", 0.1668, 0.7475, 0.5293], ["Mg", 0.7582, 0.2233, 0.81], ["Mg", 0.0111, 0.4402, 0.826], ["O", 0.4669, 0.0267, 0.564], ["O", 0.1461, 0.1979, 0.3699], ["Si", 0.1625, 0.6964, 0.8358], ["O", 0.3309, 0.6584, 0.6779], ["Si", 0.2906, 0.9551, 0.7837], ["Mg", 0.0231, 0.6059, 0.7145], ["Mg", 0.2501, 0.4918, 0.5179], ["Si", 0.1638, 0.1501, 0.5428], ["O", 0.9286, 0.2869, 0.4003], ["Si", 0.9083, 0.493, 0.52], ["O", 0.0662, 0.4212, 0.3128], ["O", 0.0865, 0.7741, 0.6781], ["O", 0.7076, 0.7831, 0.5536], ["Si", 0.8601, 0.7745, 0.4071], ["O", 0.4428, 0.6246, 0.3878], ["O", 0.2861, 0.6583, 0.3217], ["O", 0.457, 0.8726, 0.3922], ["O", 0.2538, 0.8583, 0.8322], ["Mg", 0.0148, 0.3045, 0.5813], ["O", 0.4922, 0.2621, 0.5023], ["O", 0.7876, 0.9692, 0.6481], ["Si", 0.4385, 0.2503, 0.673], ["Si", 0.6864, 0.4693, 0.3876], ["O", 0.8242, 0.4096, 0.8389], ["O", 0.6376, 0.4842, 0.8535], ["O", 0.9592, 0.2574, 0.8037], ["H", 0.7056, 0.6426, 0.2642], ["H", 0.1781, 0.9811, 0.2583], ["H", 0.1242, 0.4185, 0.201], ["H", 0.6172, 0.8742, 0.2715], ["H", 0.9907, 0.6681, 0.8777], ["H", 0.4244, 0.2871, 0.905], ["H", 0.1028, 0.3943, 0.9101], ["H", 0.0303, 0.4768, 0.9136]]}, "structure_after_r2scan": {"lattice_angstrom": [[11.424, 0.0, 0.0], [-5.712, 9.894, 0.0], [0.0, 0.0, 26.983]], "sites_fractional": [["W", 0.1195, 0.6974, 0.0705], ["Se", 0.7867, 0.3626, 0.0081], ["Se", 0.7849, 0.3613, 0.1322], ["W", 0.2862, 0.029, 0.0704], ["Se", 0.9525, 0.6961, 0.0084], ["Se", 0.9522, 0.6954, 0.1325], ["W", 0.1191, 0.1956, 0.071], ["Se", 0.7857, 0.8615, 0.0084], ["Se", 0.7855, 0.8619, 0.1326], ["W", 0.2867, 0.5294, 0.071], ["Se", 0.9523, 0.1947, 0.009], ["Se", 0.9502, 0.1936, 0.1322], ["W", 0.4524, 0.8622, 0.0705], ["Se", 0.12, 0.5301, 0.0097], ["Se", 0.1188, 0.5305, 0.1321], ["W", 0.4528, 0.3625, 0.0702], ["Se", 0.1191, 0.0292, 0.0088], ["Se", 0.1194, 0.0286, 0.1325], ["W", 0.6193, 0.6956, 0.0705], ["Se", 0.285, 0.3625, 0.0088], ["Se", 0.2873, 0.3623, 0.1323], ["W", 0.7849, 0.0275, 0.0704], ["Se", 0.4524, 0.6953, 0.0086], ["Se", 0.4534, 0.6963, 0.1328], ["W", 0.6197, 0.1957, 0.0699], ["Se", 0.2863, 0.8627, 0.0083], ["Se", 0.2863, 0.8629, 0.1325], ["W", 0.7861, 0.5286, 0.0703], ["Se", 0.4525, 0.1956, 0.0083], ["Se", 0.4534, 0.196, 0.132], ["W", 0.9521, 0.862, 0.0706], ["Se", 0.6196, 0.5292, 0.0084], ["Se", 0.6194, 0.5287, 0.1322], ["W", 0.9518, 0.3618, 0.0707], ["Se", 0.6188, 0.0281, 0.0083], ["Se", 0.6191, 0.0293, 0.1323], ["Mg", 0.3375, 0.4178, 0.6072], ["O", 0.3506, 0.0993, 0.8022], ["O", 0.7053, 0.1965, 0.4793], ["O", 0.0137, 0.6486, 0.5306], ["O", 0.7596, 0.4418, 0.5191], ["O", 0.4969, 0.7708, 0.5977], ["Mg", 0.0879, 0.9165, 0.458], ["Si", 0.3207, 0.2117, 0.7777], ["Mg", 0.6161, 0.0241, 0.5179], ["Si", 0.1422, 0.5676, 0.3374], ["O", 0.8782, 0.2318, 0.6407], ["Mg", 0.1392, 0.8386, 0.3394], ["O", 0.1124, 0.9995, 0.6659], ["O", 0.7637, 0.06, 0.5661], ["O", 0.1313, 0.3739, 0.4681], ["O", 0.7473, 0.4892, 0.7664], ["O", 0.2035, 0.4725, 0.5868], ["Mg", 0.5273, 0.8269, 0.6676], ["O", 0.9382, 0.403, 0.5619], ["Si", 0.4422, 0.9932, 0.3995], ["O", 0.3682, 0.3835, 0.4394], ["O", 0.2451, 0.3789, 0.6761], ["O", 0.1712, 0.9734, 0.2901], ["O", 0.1732, 0.1925, 0.7912], ["O", 0.6935, 0.9647, 0.2532], ["Si", 0.5909, 0.2241, 0.3233], ["O", 0.5613, 0.8203, 0.4989], ["O", 0.6522, 0.1635, 0.2838], ["O", 0.0414, 0.1308, 0.5718], ["O", 0.0759, 0.6117, 0.7855], ["Si", 0.7441, 0.0902, 0.2899], ["O", 0.5832, 0.3033, 0.7047], ["Si", 0.9973, 0.3602, 0.259], ["O", 0.8952, 0.7816, 0.4647], ["O", 0.5614, 0.4629, 0.369], ["O", 0.9112, 0.8265, 0.7254], ["O", 0.7217, 0.3805, 0.337], ["Mg", 0.0053, 0.2136, 0.345], ["O", 0.4729, 0.7693, 0.8019], ["O", 0.0425, 0.37, 0.9037], ["O", 0.7564, 0.8133, 0.3992], ["O", 0.3909, 0.4883, 0.291], ["O", 0.6427, 0.2585, 0.6059], ["O", 0.4095, 0.9284, 0.7521], ["O", 0.6072, 0.0318, 0.6448], ["Si", 0.0604, 0.873, 0.7038], ["O", 0.0947, 0.4721, 0.7056], ["Mg", 0.9409, 0.2901, 0.7101], ["Mg", 0.4664, 0.4114, 0.5057], ["Mg", 0.8615, 0.9536, 0.5783], ["Mg", 0.8239, 0.3769, 0.6189], ["Mg", 0.7512, 0.1905, 0.4081], ["Mg", 0.8704, 0.5323, 0.2884], ["Si", 0.011, 0.1446, 0.7856], ["O", 0.7837, 0.2799, 0.7428], ["O", 0.4602, 0.5701, 0.5417], ["O", 0.8255, 0.6191, 0.3812], ["O", 0.0582, 0.6423, 0.3225], ["O", 0.41, 0.09, 0.6495], ["Mg", 0.9362, 0.8276, 0.7986], ["O", 0.2476, 0.5999, 0.8425], ["O", 0.3937, 0.3385, 0.8931], ["Si", 0.5432, 0.9165, 0.7749], ["O", 0.9172, 0.4326, 0.2437], ["O", 0.4388, 0.3559, 0.7948], ["Mg", 0.4042, 0.7922, 0.4584], ["Si", 0.4869, 0.4336, 0.8476], ["O", 0.9174, 0.9888, 0.8005], ["Mg", 0.2641, 0.1238, 0.3364], ["O", 0.8856, 0.6671, 0.8364], ["O", 0.1432, 0.5437, 0.3967], ["O", 0.1393, 0.099, 0.4827], ["O", 0.3255, 0.1998, 0.7171], ["O", 0.5608, 0.755, 0.3051], ["Mg", 0.2158, 0.9363, 0.6202], ["O", 0.314, 0.523, 0.7604], ["Mg", 0.6363, 0.8595, 0.3645], ["Si", 0.7384, 0.3858, 0.7233], ["Mg", 0.1827, 0.2463, 0.4349], ["O", 0.0252, 0.8671, 0.3851], ["Mg", 0.8243, 0.9431, 0.7203], ["O", 0.072, 0.6314, 0.8827], ["O", 0.2278, 0.7872, 0.585], ["O", 0.2351, 0.0599, 0.5647], ["O", 0.2583, 0.671, 0.5047], ["Mg", 0.1554, 0.1828, 0.6846], ["O", 0.9567, 0.4642, 0.464], ["O", 0.1505, 0.9089, 0.7573], ["O", 0.1099, 0.3594, 0.2226], ["O", 0.629, 0.9002, 0.7294], ["Si", 0.6588, 0.3093, 0.4856], ["Si", 0.4876, 0.5107, 0.4121], ["O", 0.207, 0.8726, 0.4933], ["O", 0.4296, 0.3304, 0.6327], ["O", 0.6268, 0.0363, 0.8119], ["O", 0.2846, 0.3112, 0.5407], ["O", 0.4639, 0.2389, 0.3078], ["Mg", 0.7171, 0.7583, 0.4767], ["O", 0.5687, 0.1395, 0.3757], ["O", 0.7568, 0.0615, 0.3486], ["Mg", 0.2896, 0.6623, 0.6068], ["Si", 0.4229, 0.6226, 0.32], ["O", 0.9882, 0.1459, 0.7244], ["O", 0.6901, 0.3739, 0.4289], ["Mg", 0.3686, 0.0572, 0.5139], ["O", 0.9029, 0.1994, 0.2756], ["Si", 0.7623, 0.0769, 0.6257], ["Si", 0.5581, 0.734, 0.5506], ["O", 0.3065, 0.9806, 0.376], ["O", 0.5974, 0.574, 0.456], ["O", 0.7127, 0.5505, 0.2709], ["Si", 0.0453, 0.4163, 0.4331], ["O", 0.4535, 0.9962, 0.4597], ["O", 0.455, 0.5563, 0.8437], ["Si", 0.3754, 0.6116, 0.8103], ["Si", 0.2517, 0.5082, 0.704], ["O", 0.8497, 0.4737, 0.681], ["Mg", 0.5232, 0.4355, 0.2937], ["Si", 0.7815, 0.5092, 0.8259], ["Si", 0.535, 0.1058, 0.6128], ["Si", 0.1781, 0.7462, 0.528], ["Mg", 0.7665, 0.2153, 0.8103], ["Mg", 0.0158, 0.4315, 0.8372], ["O", 0.4788, 0.0246, 0.562], ["O", 0.1512, 0.1892, 0.3662], ["Si", 0.1674, 0.6854, 0.8329], ["O", 0.345, 0.6536, 0.6765], ["Si", 0.297, 0.9462, 0.783], ["Mg", 0.0314, 0.6003, 0.7135], ["Mg", 0.2611, 0.4924, 0.5181], ["Si", 0.1752, 0.1491, 0.5412], ["O", 0.9439, 0.2859, 0.3999], ["Si", 0.9205, 0.4903, 0.5193], ["O", 0.0724, 0.4145, 0.3135], ["O", 0.0927, 0.768, 0.6763], ["O", 0.719, 0.7803, 0.5513], ["Si", 0.873, 0.7725, 0.4047], ["O", 0.4441, 0.6069, 0.3823], ["O", 0.2952, 0.6516, 0.3176], ["O", 0.4765, 0.8727, 0.3897], ["O", 0.2565, 0.8477, 0.8313], ["Mg", 0.0266, 0.304, 0.5833], ["O", 0.5049, 0.2592, 0.5001], ["O", 0.7977, 0.9654, 0.6477], ["Si", 0.4459, 0.2422, 0.6732], ["Si", 0.7026, 0.4675, 0.3837], ["O", 0.8276, 0.3987, 0.8407], ["O", 0.6417, 0.474, 0.8557], ["O", 0.9679, 0.2508, 0.8075], ["H", 0.7216, 0.6285, 0.2539], ["H", 0.1802, 0.9766, 0.2549], ["H", 0.202, 0.43, 0.2271], ["H", 0.6306, 0.8725, 0.2675], ["H", 0.9949, 0.6466, 0.8779], ["H", 0.4261, 0.2874, 0.911], ["H", 0.0881, 0.3194, 0.9101], ["H", 0.0748, 0.441, 0.9286]]}, "definitions": "The barrier for holes is the channel's valence edge less the insulator's, and that for electrons is the insulator's conduction edge less the channel's. By our own rule, the glass's valence edge passes over one filled level for every 20 anions, which in oxides usually puts it 0.2 to 0.7 eV under the highest, and with nitrogen can put it further. Its conduction edge passes over up to as many empty levels that are spread over fewer than ten atoms.", "run_times": ["r²SCAN and HSE06 on the channel in our DFT code, 2 runs (3 to 12 atoms): 24 to 45 s each on 16 vCPUs (AMD EPYC, Intel Xeon).", "melt, quench and vibrations of the glass with PET-MAD, 6 runs (120 atoms): 3,242 to 4,259 s each on 4 vCPUs (AMD EPYC).", "r²SCAN relaxation of the glass in our DFT code, 6 runs (120 atoms): 161 to 710 s each on 16 vCPUs (Intel Xeon).", "levels of the glass in our DFT code, once with HSE06 and twice with dielectric-dependent PBE0, 6 runs (120 atoms): 285 to 844 s each on 16 vCPUs (AMD EPYC, Intel Xeon).", "melt and quench of the film with PET-MAD, 16 runs (157 atoms): 1,236 to 3,500 s each on 4 vCPUs (AMD EPYC, Intel Xeon).", "relaxation of the sheet on the film with PET-MAD and D3, 16 runs (193 atoms): 312 to 792 s each on 4 vCPUs (AMD EPYC, Intel Xeon).", "r²SCAN+rVV10 relaxation of the stack in our DFT code, 16 runs (193 atoms): 72 to 167 s each on 16 vCPUs (AMD EPYC, Intel Xeon)."]}